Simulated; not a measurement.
{"formula": "BeAl6O10", "space_group": "P2_1/c", "property": "relaxed structure and ground state", "method": {"name": "LAK", "program": "VASP 6.6.1", "in_general": "The crystal is relaxed with density functional theory in VASP, a plane-wave PAW code, using LAK, a meta-GGA functional, with spin. DFT starts from a learned potential's guess (PET-MAD or PET-OMat) where that lies near the starting structure, and from the starting structure too where the guess goes far. A few collinear magnetic orders are tried wherever a moment survives, and the relaxation keeps the starting symmetry unless such an order lowers it. All this is at 0 K, for perfectly ordered crystals, without zero-point energy, spin–orbit coupling, a Hubbard U or long-range dispersion forces. VASP gives the energies, forces and stresses, and our own optimiser moves the atoms and the cell, with the stress corrected for the finite cutoff."}, "values": {"volume_Å3_per_atom": 8.73, "density_g_per_cm3": 3.7, "formation_energy_eV_per_atom": -3.238, "band_gap_eV": 6.6, "least_direct_gap_eV": 6.61, "magnetic_order": "none"}, "structure": {"cell": {"a": 8.947, "b": 13.858, "c": 9.58, "beta": 90.02}, "sites": [["Be", "4e", 0.1558, 0.1442, 0.1253], ["Be", "4e", 0.3442, 0.6452, 0.372], ["Al", "4e", 0.0589, 0.1494, 0.4588], ["Al", "4e", 0.1226, 0.6406, 0.5451], ["Al", "4e", 0.1288, 0.5412, 0.28], ["Al", "4e", 0.1296, 0.7484, 0.2945], ["Al", "4e", 0.1404, 0.542, 0.8072], ["Al", "4e", 0.1457, 0.1557, 0.7903], ["Al", "4e", 0.3534, 0.6552, 0.039], ["Al", "4e", 0.3652, 0.0396, 0.03], ["Al", "4e", 0.3658, 0.0426, 0.5585], ["Al", "4e", 0.3705, 0.2484, 0.0457], ["Al", "4e", 0.3771, 0.1406, 0.295], ["Al", "4e", 0.443, 0.6489, 0.7054], ["O", "4e", 0.0004, 0.0591, 0.8515], ["O", "4e", 0.0042, 0.7432, 0.6314], ["O", "4e", 0.0083, 0.0501, 0.3621], ["O", "4e", 0.0087, 0.6555, 0.8694], ["O", "4e", 0.0191, 0.6465, 0.3768], ["O", "4e", 0.2414, 0.6489, 0.7109], ["O", "4e", 0.2447, 0.0555, 0.7096], ["O", "4e", 0.2457, 0.1499, 0.9707], ["O", "4e", 0.2448, 0.2379, 0.2057], ["O", "4e", 0.2483, 0.5558, 0.4471], ["O", "4e", 0.2492, 0.0537, 0.1996], ["O", "4e", 0.2527, 0.651, 0.2184], ["O", "4e", 0.2547, 0.7385, 0.4544], ["O", "4e", 0.2589, 0.552, 0.9607], ["O", "4e", 0.2604, 0.1499, 0.461], ["O", "4e", 0.4808, 0.1486, 0.1286], ["O", "4e", 0.492, 0.1533, 0.6207], ["O", "4e", 0.4932, 0.55, 0.6079], ["O", "4e", 0.4959, 0.2432, 0.3833], ["O", "4e", 0.4973, 0.5594, 0.1045]], "relaxed_in": "LAK", "starting_structure": "a measured one from the Crystallography Open Database", "before_relaxation": {"space_group": "P2_1/c", "cell": {"a": 8.924, "b": 13.812, "c": 9.548, "beta": 90.03}, "sites": [["Be", "4e", 0.1557, 0.1441, 0.1254], ["Be", "4e", 0.3444, 0.645, 0.3722], ["Al", "4e", 0.0586, 0.1494, 0.4588], ["Al", "4e", 0.1229, 0.6407, 0.5451], ["Al", "4e", 0.1289, 0.5412, 0.2797], ["Al", "4e", 0.1301, 0.7484, 0.2944], ["Al", "4e", 0.1405, 0.542, 0.8074], ["Al", "4e", 0.1456, 0.1559, 0.7904], ["Al", "4e", 0.3535, 0.6554, 0.0389], ["Al", "4e", 0.3653, 0.0397, 0.0301], ["Al", "4e", 0.3657, 0.0426, 0.5586], ["Al", "4e", 0.3702, 0.2484, 0.0456], ["Al", "4e", 0.3768, 0.1405, 0.2951], ["Al", "4e", 0.4433, 0.6489, 0.7055], ["O", "4e", 0.0005, 0.059, 0.852], ["O", "4e", 0.0046, 0.7432, 0.6312], ["O", "4e", 0.008, 0.0497, 0.3624], ["O", "4e", 0.0087, 0.6556, 0.8692], ["O", "4e", 0.02, 0.6464, 0.3767], ["O", "4e", 0.2416, 0.6487, 0.7108], ["O", "4e", 0.245, 0.0557, 0.7097], ["O", "4e", 0.2454, 0.1501, 0.9704], ["O", "4e", 0.2447, 0.2379, 0.206], ["O", "4e", 0.2482, 0.5555, 0.4472], ["O", "4e", 0.2492, 0.0535, 0.1999], ["O", "4e", 0.2531, 0.651, 0.2179], ["O", "4e", 0.2548, 0.7387, 0.4546], ["O", "4e", 0.259, 0.552, 0.961], ["O", "4e", 0.2604, 0.1498, 0.461], ["O", "4e", 0.4797, 0.1485, 0.1285], ["O", "4e", 0.4919, 0.1533, 0.6204], ["O", "4e", 0.4936, 0.5497, 0.608], ["O", "4e", 0.4957, 0.2431, 0.3832], ["O", "4e", 0.4972, 0.5592, 0.1052]]}}, "measured": ["The calculation began from the structure of COD 1531069 (Alimpiev et al., Journal of Crystal Growth, 2002)."], "notes_on_the_results": {"notes": ["Relaxed BeAl₆O₁₀: space group P2_1/c, 136 atoms in the primitive cell, 8.73 Å³ per atom, 3.70 g/cm³", "Neighbours: Be1 and Be2 have 4 O at 1.57 to 1.71 Å [BeO₄ tetrahedron, angles 97 to 123°]. Al1 and Al12 have 4 O at 1.72 to 1.81 Å [AlO₄ tetrahedron, angles 106 to 117°]. Al2, Al3, Al4, Al8, Al10 and Al11 have 6 O at 1.82 to 2.06 Å [AlO₆ octahedron, uneven bonds, angles 79 to 104°]. Al5, Al6, Al7 and Al9 have 6 O at 1.82 to 2.06 Å [AlO₆ octahedron, uneven bonds, angles 77 to 105°]. O1, O2, O4, O17, O19 and O20 have 4 Al at 1.76 to 2.06 Å. O3 and O18 have 3 Al at 1.72 to 1.85 Å. O5, O8, O9, O10, O11, O12, O13 and O16 have 1 Be at 1.57 to 1.71 Å and 3 Al at 1.85 to 2.06 Å. O6 and O15 have 4 Al at 1.80 to 1.99 Å. O7 and O14 have 3 Al at 1.82 to 1.87 Å. The shortest Be–Al distance is 2.51 Å and Al–Al 2.71 Å.", "Formation energy: −3.238 eV per atom, from hcp Be (space group P6_3/mmc), fcc Al (space group Fm-3m) and O₂ molecules.", "Magnetism: no moments survive from a start with parallel spins.", "Band gap (LAK): 6.60 eV, indirect, from a point near k = (0.13, 0, 0.42) to Γ. At their nearest, the two edges' k-points lie 0.29 Å⁻¹ apart. The least direct gap is 6.61 eV, at Γ. Here k is in the reciprocal axes of the conventional cell."]}, "run_times": {"this_calculation": ["The learned potential PET-MAD, first guess at the structure, which DFT may not use (136 atoms): 37 s on 4 vCPUs (AMD EPYC).", "VASP, LAK single point, 2 runs (136 atoms): 43 min (4 k-points, spin-polarised, light settings) and 3.9 h (24 k-points) on 16 vCPUs (AMD EPYC).", "The learned potential PET-OMat, finite-difference Hessian to precondition DFT's relaxation (136 atoms): 85 s on 4 vCPUs (AMD EPYC).", "VASP, LAK relaxation (136 atoms, 4 k-points, 3 steps): 25 min on 32 vCPUs (Intel Xeon).", "VASP, LAK single point with band energies (136 atoms, 8 k-points, bands at 71 k-points): 5.3 h on 16 vCPUs (AMD EPYC).", "Together these used 172 vCPU-hours."]}}